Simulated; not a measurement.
{"formula": "SrCrU2N5", "space_group": "Immm", "property": "relaxed structure and formation energy", "method": {"name": "r²SCAN", "program": "dft", "known_error": "On compounds of Pa to Cm in our tests, with or without rVV10, it missed over 50 measured formation enthalpies by 0.07 to 0.08 eV per atom and 147 volumes by 2.2% on average. Its competing phases and elements may have used any of our builds. Put on one zero, their energies agreed within 0.13 meV per atom in nine of ten, but about one magnetic run in fifty ended in another state."}, "notes": ["A learned potential took the relaxation's first steps, and DFT finished it. No distortion of lower symmetry was looked for, except any that an order of spins or orbitals brings, so the crystal may be unstable against one.", "The values with spin–orbit coupling rest on a further run, with no atom moved and the spins started along c. All the others leave it out. With Pa to Cm we haven't tested the coupling's effect on the formation energy against measurement, and it can differ much between functionals and between programs.", "The hull is built from a list of measured and predicted phases of these elements, in the same method. Most of those were relaxed by a learned potential and then loosely by DFT, which in a few left the potential's cell as it was.", "In our tests the cohesive energies of 22 transition metals missed by 0.4 eV per atom on average, and a compound carries its elements' errors in proportion.", "In our tests the cohesive energies of Th to Cm missed by up to 1 eV per atom.", "A label such as N1 counts that element's sites, in the structure's order.", "Our list of phases has no other structure of this formula, so none was compared.", "A partly filled 5f shell has several states in r²SCAN, and a calculation can end in one that is up to 0.1 eV per atom above the lowest, with another gap and another ranking of the magnetic orders. In our tests against measurement, r²SCAN bound U₂N₃ too strongly, by 0.12 to 0.15 eV per atom, though it had UN's formation energy right.", "The moments on uranium are the spins alone, without the orbital moment, which opposes the spin and is usually as large or larger. The real moments on uranium, and their order, may be quite different, or they may vanish.", "Uranium has no stable isotope, so this crystal is radioactive.", "Its gap is called direct or indirect in the zone of the magnetic cell, which is twice as large as the crystal's primitive cell and folds its bands. r²SCAN puts the filled 5f levels of uranium too high and the empty ones too low, so the real gap may be much wider than r²SCAN's.", "With spin–orbit coupling a gap in r²SCAN is usually too narrow, so it needn't be nearer the real one than the gap without.", "r²SCAN can choose the wrong magnetic order, or give one to a crystal that really has none."], "structure": {"cell": {"a": 3.817, "b": 5.757, "c": 10.999}, "sites": [["Sr", "2a", 0, 0, 0], ["Cr", "2c", 0.5, 0.5, 0], ["U", "4j", 0.5, 0, 0.296], ["N", "2d", 0.5, 0, 0.5], ["N", "8l", 0, 0.2347, 0.3516]], "relaxed_in": "r²SCAN", "before_relaxation": {"source": "a calculated one, made by putting other elements into a structure from the Materials Project or the Crystallography Open Database and relaxing it with the learned potential PET-OMat", "space_group": "Immm", "cell": {"a": 3.736, "b": 5.779, "c": 11.013}, "sites": [["Sr", "2a", 0, 0, 0], ["Cr", "2c", 0.5, 0.5, 0], ["U", "4j", 0.5, 0, 0.2955], ["N", "2d", 0.5, 0, 0.5], ["N", "8l", 0, 0.2375, 0.3512]]}}, "values": {"formation_energy_eV_per_atom": -1.395, "energy_above_hull_meV_per_atom": 28, "cohesive_energy_eV_per_atom": 5.86, "band_gap_eV": 0.19, "gap_is_direct": true, "least_direct_gap_eV": 0.19, "density_g_per_cm3": 9.42, "volume_Å3_per_atom": 13.43, "magnetic_order": "antiferromagnetic", "kind_of_order_is_decided_in_this_method": true, "net_moment_μB_per_formula_unit": 0.0, "formation_energy_with_spin_orbit_eV_per_atom": -1.429, "band_gap_with_spin_orbit_eV": 0.0, "dimensions_of_bonding": 3, "is_polar": false, "nearest_neighbours_Å": {"Cr–N": 1.91, "U–N": 2.23, "Sr–N": 2.88}, "neighbours": {"Sr": "10 N (2 at 2.88 and 8 at 2.94 Å)", "Cr": "6 N (2 at 1.91 and 4 at 2.12 Å) and 4 U at 2.95 Å [CrN₆ octahedron, uneven bonds, angles 79 to 101°]", "U": "7 N (2 at 2.23, 1 at 2.24 and 4 at 2.42 Å), 2 Cr at 2.95 Å, 6 U (4 at 3.60 and 2 at 3.82 Å) and 4 Sr (2 at 3.65 and 2 at 3.77 Å)", "N1": "2 Cr at 1.91 Å (180° apart), 2 U at 2.24 Å and 2 Sr at 2.88 Å", "N2": "1 Cr at 2.12 Å, 3 U (1 at 2.23 and 2 at 2.42 Å) and 2 Sr at 2.94 Å"}, "shortest_distances_of_other_pairs_Å": {"Sr–Cr": 3.45, "Sr–Sr": 3.82, "Cr–Cr": 3.82}, "lowest_mixture_of_other_formulas": [{"formula": "SrU2N4", "space_group": "Fd-3m", "share_of_atoms": 0.778, "formation_energy_eV_per_atom": -1.583, "structure_is_by_analogy": true}, {"formula": "CrN", "space_group": "Fm-3m", "share_of_atoms": 0.222, "formation_energy_eV_per_atom": -0.862, "structure_is_from": "the Materials Project"}], "energy_above_that_mixture_meV_per_atom": 28}, "notes_on_the_results": {"notes": ["Through its 10 N, Sr shares faces with 2 Sr, 4 Cr and 4 U, edges with 4 U, and corners with 2 Sr and 8 U. Through its 6 N, Cr shares faces with 4 Sr and 4 U, and corners with 2 Cr (Cr–N–Cr 180°) and 4 U. Through its 7 N, U shares faces with 2 Sr and 2 Cr, edges with 2 Sr and 6 U, and corners with 4 Sr, 2 Cr and 1 U.", "The formation energy is relative to fcc Sr (ferromagnetic in r²SCAN, unlike the real metal; the moments lower that metal by about 8 meV per Sr atom), antiferromagnetic bcc Cr, α-U and N₂ molecules.", "In its magnetic order, a distortion shifts atoms by up to 0.03 Å, which is averaged out in the structure that is given. Before that averaging, U has 7 N at 2.22 to 2.47 Å.", "With spin–orbit coupling any gap is at most 0.04 eV."]}, "run_times": {"relaxation_and_ground_state": ["r²SCAN single point, 11 runs (9 atoms): from 13 s (96 k-points, spin-polarised) to 37 s (320 k-points, spin-polarised, light settings) on 4 vCPUs (Intel Xeon), summing to 5.2 min.", "r²SCAN single point, 16 runs (spin-polarised): from 10 s (9 atoms, 784 k-points) to 94 s (18 atoms, 512 k-points) on 16 vCPUs (Intel Xeon), summing to 6.8 min.", "r²SCAN relaxation, 6 runs (spin-polarised): from 77 s (9 atoms, 320 k-points, 10 steps) to 5.4 min (18 atoms, 180 k-points, 10 steps) on 16 vCPUs (Intel Xeon), summing to 17 min.", "r²SCAN single point with band energies, 4 runs (18 atoms, spin-polarised): from 15 s (63 k-points, bands at 12 k-points) to 87 s (512 k-points, bands at 150 k-points) on 16 vCPUs, summing to 3.4 min.", "r²SCAN+SOC single point with band energies, 2 runs (18 atoms, 63 k-points): 45 s (bands at 12 k-points) and 65 s (with a search for the band edges over many further k-points) on 16 vCPUs (Intel Xeon).", "Together these used 8.1 vCPU-hours."]}}